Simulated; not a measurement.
{"material": "amorphous SiO₂/largely crystalline HfO₂ with an oxide layer of 50% Pr and 50% Ti, at 3.6×10¹⁴ cations/cm²", "family": "thinner and thicker dipole layers between amorphous silica and largely crystalline hafnia", "design": {"dopant": "Pr", "codopant": "Ti", "share": 50, "cations": 4}, "added_cations_1e14_per_cm2": {"Pr": 1.81, "Ti": 1.81}, "method": "Learned potentials made this structure. NEP89 quenched the two films, and PET-MAD relaxed them, and then, with every mass set to 25 u, melted the middle of the stack at 5000 K, held it at 3200 K for 4.5 ps, cooled it to 1400 K in 9 ps and then to 100 K, and relaxed it. r²SCAN in our DFT code at 500 eV (PAW, Γ point, dipole correction) then relaxed it for up to 12 steps, towards 0.12 eV/Å. Atoms tagged 0 stayed where the potentials put them, and those tagged 2 moved as one body. The undoped stacks' and crystalline oxides' values were calculated beforehand in our DFT code, with the same PAW files. A threshold shift is the vacuum step of a blank, which is the same stack with a layer of HfO₂, less this stack's. The learned potential is poor for open 4f shells, so it melted La in place of Pr, and only the DFT relaxation tells the two apart. There Pr is trivalent, with its 4f electrons held in the core, so their levels are left out of the gap. The blank's layer has as many cations as this one. What HSE06 adds to the blank is taken from a blank with eight. No cell was tested for whether bonds still join the silica to the hafnia.", "check_against_measurements": "At this dose the method failed its check. With La, Al and Y, mean shifts from the blank were 0.165 V off, where predicting no shift gives 0.166, though the three came out in the measured order. From the stack with no layer, which wasn't the check's zero, they were 0.05 V off. The measured values were interpolated or scaled from other doses, and the other elements and quantities are unchecked at this one. No measured shift was compared for Pr. Measured with Ti alone, in other stacks: about +0.25 V for 1 nm of its oxide (Maeng et al., Applied Physics Letters 96, 082905, 2010).", "limits": "There is no silicon channel, gate metal or fixed charge, and the layer was put at the interface by hand. The potentials have no explicit long-range electrostatics. PET-MAD's energies favour large dipoles more than r²SCAN's do, so it probably exaggerates differences between layers. The slab's free faces can set its gap. The melt's height is fixed by an assumed volume for each oxide, which the added thickness mostly repeats.", "note": "This is one small glass. Its step scatters from glass to glass by 0.6 to 1.2 V, depending on the layer, so only the mean of many is a prediction. A state's shares are as our DFT code divides it among the atoms, and another division would give other shares.", "caution": "Some of these results are doubtful; see the notes after them.", "zero_of_the_shifts": "The blank only adds HfO₂ to HfO₂, which should shift nothing, yet its vacuum step lies 0.21 ± 0.05 V from that of the stack with no layer, for an unknown cause. So the zero of these shifts is unsure by about that much, and those from the blank were mostly more negative than the measured ones.", "threshold_shift_of_all_cells_V": {"mean": -0.266, "standard_error": 0.067, "cells": 128, "mean_from_the_stack_with_no_layer": -0.053}, "r2SCAN": {"vacuum_step_hafnia_less_silica_eV": -2.074, "slab_gap_eV": 3.636, "highest_filled_state_shares": {"Si": 0.01, "O": 0.93, "Hf": 0.03, "Ti": 0.0, "Pr": 0.02}, "lowest_empty_state_shares": {"Si": 0.01, "O": 0.21, "Hf": 0.03, "Ti": 0.75, "Pr": 0.0}, "threshold_shift_V": -0.142, "largest_force_left_eV_per_angstrom": 0.94, "dopants": {"Pr": {"effective_coordination_number": 6.0, "oxygen_bond_angstrom": 2.45, "share_of_its_oxygens_on_Si": 0.21, "share_of_its_oxygens_on_Hf": 0.86}, "Ti": {"effective_coordination_number": 4.14, "oxygen_bond_angstrom": 1.863, "share_of_its_oxygens_on_Si": 0.6, "share_of_its_oxygens_on_Hf": 0.5}}, "Si_O_Si_bridges": 43, "oxygens_on_one_Si": 10, "O_O_bonds": 0}, "structure_from_the_learned_potentials": {"cell_angstrom": [10.5, 10.5, 28.0], "elements": "Si O Si Si Si O O Si O O Si O O O O O Si O Si O O O O Si O Si Si O O O O Si O O O Si Si Si O O O Si Si Si Si O Si O O O O O O Si O O Si O O O O O O O O O Si O O Si O O Hf Hf O O O O Hf O Hf O O O O O O O Hf O O O O Hf Hf O O O Hf Hf O O Hf Hf O O O Hf O O O O O O O Hf Hf O Hf O O O O O O O O Hf O Hf O Hf Hf O O Hf O Hf O Hf O Hf Hf O O O Ti Ti O O O Pr O O Pr", "tags": "00010100000110000111010101100011010000111011011010101100001101001110101121222121112211121121222212212221221122112221221111221112121121122122111111111111111", "positions_angstrom": [[4.517, 4.554, 6.259], [3.075, 4.313, 6.953], [4.161, 9.939, 6.277], [8.295, 10.009, 12.869], [8.043, 7.101, 6.342], [4.187, 0.853, 10.32], [4.951, 3.144, 5.603], [3.866, 0.668, 8.757], [1.1, 3.578, 8.62], [8.564, 9.489, 8.708], [5.426, 1.963, 6.62], [10.088, 0.602, 10.586], [10.223, 3.446, 15.263], [9.339, 2.092, 8.348], [1.422, 2.11, 6.512], [8.844, 5.83, 5.746], [1.598, 0.598, 7.093], [7.114, 9.241, 13.695], [3.302, 1.665, 11.428], [7.932, 9.916, 11.278], [9.036, 8.365, 6.404], [4.226, 5.591, 11.549], [6.899, 2.22, 7.186], [1.273, 6.356, 12.931], [2.257, 0.732, 8.571], [5.634, 6.291, 11.316], [9.159, 9.82, 10.206], [7.51, 6.721, 7.84], [4.508, 1.939, 7.974], [8.569, 0.456, 6.451], [9.668, 9.101, 13.061], [10.45, 8.074, 12.049], [5.689, 4.797, 7.366], [3.214, 0.663, 12.69], [2.621, 10.382, 6.057], [6.006, 6.187, 8.139], [9.541, 4.578, 6.461], [8.461, 1.982, 6.966], [5.62, 7.835, 11.892], [5.925, 6.207, 9.739], [1.574, 7.898, 12.361], [9.264, 9.726, 7.241], [3.909, 0.25, 14.085], [3.664, 4.486, 12.63], [1.624, 3.633, 7.067], [1.833, 1.94, 10.851], [0.28, 1.916, 11.298], [5.227, 0.574, 5.805], [6.713, 5.499, 12.27], [0.638, 4.596, 6.202], [6.95, 0.052, 18.715], [5.017, 7.252, 7.418], [10.069, 8.506, 10.549], [5.773, 8.341, 13.424], [9.304, 4.631, 8.095], [4.519, 5.859, 5.268], [5.155, 7.275, 5.791], [0.322, 10.137, 7.285], [10.202, 6.462, 12.357], [8.385, 1.017, 13.423], [6.736, 7.377, 5.407], [2.112, 5.055, 12.552], [4.384, 8.617, 5.37], [4.37, 9.854, 7.916], [10.003, 3.207, 10.59], [3.944, 3.069, 11.885], [6.153, 1.904, 15.433], [8.979, 3.137, 5.945], [2.633, 3.262, 14.349], [10.008, 3.449, 8.98], [3.664, 0.028, 19.04], [5.088, 1.354, 14.382], [3.645, 2.832, 21.211], [1.862, 6.32, 18.545], [8.888, 1.421, 20.726], [3.647, 1.46, 22.686], [1.898, 3.95, 20.909], [5.759, 5.212, 16.758], [0.146, 2.835, 21.207], [0.107, 7.841, 18.984], [3.547, 9.117, 17.557], [5.483, 2.484, 16.849], [5.394, 1.421, 20.725], [3.643, 6.719, 22.657], [1.651, 10.224, 17.607], [0.158, 2.237, 19.058], [7.03, 3.263, 15.057], [1.9, 9.206, 20.897], [5.379, 6.43, 18.484], [8.281, 5.618, 14.483], [7.146, 4.28, 22.73], [7.031, 2.59, 19.036], [3.642, 4.277, 22.732], [0.149, 8.09, 21.178], [5.394, 5.428, 22.295], [8.894, 3.947, 20.915], [7.154, 5.246, 18.888], [3.652, 9.516, 22.716], [8.898, 0.165, 22.303], [8.876, 6.396, 18.612], [5.394, 3.948, 20.919], [0.148, 4.28, 22.724], [7.148, 8.086, 21.182], [7.129, 3.888, 17.384], [0.145, 6.72, 22.649], [5.391, 6.675, 20.703], [3.605, 7.809, 19.117], [8.616, 1.121, 18.69], [5.403, 9.204, 20.9], [1.898, 6.679, 20.699], [10.198, 0.736, 15.442], [3.688, 2.573, 19.029], [7.143, 1.462, 22.687], [0.15, 9.517, 22.716], [0.148, 1.461, 22.677], [0.246, 8.843, 17.243], [3.65, 8.087, 21.179], [7.143, 6.72, 22.658], [5.285, 1.189, 18.564], [9.466, 7.342, 16.604], [4.642, 4.714, 13.95], [5.015, 10.405, 16.929], [8.89, 6.676, 20.7], [7.152, 9.517, 22.721], [5.971, 7.077, 14.418], [3.595, 5.366, 18.367], [7.275, 7.744, 18.842], [1.897, 5.428, 22.288], [8.917, 4.931, 17.087], [7.143, 2.834, 21.212], [8.805, 2.442, 17.164], [1.365, 1.885, 14.685], [8.895, 5.428, 22.29], [2.001, 7.739, 17.054], [0.11, 5.158, 18.994], [5.401, 0.166, 22.304], [1.902, 1.423, 20.724], [0.078, 3.619, 17.501], [8.898, 9.205, 20.898], [1.901, 0.166, 22.301], [4.552, 9.261, 13.979], [2.097, 1.382, 18.646], [9.991, 5.666, 15.376], [1.734, 2.486, 16.925], [7.342, 0.852, 15.793], [0.359, 1.907, 12.916], [6.542, 5.353, 14.059], [8.92, 1.825, 15.039], [1.249, 5.161, 16.814], [1.119, 6.39, 14.529], [5.106, 7.825, 17.089], [7.013, 9.106, 16.74], [9.26, 10.035, 17.718], [2.691, 0.349, 15.133], [3.531, 4.287, 16.152]]}, "structure_after_r2SCAN": {"cell_angstrom": [10.5, 10.5, 28.0], "elements": "Si O Si Si Si O O Si O O Si O O O O O Si O Si O O O O Si O Si Si O O O O Si O O O Si Si Si O O O Si Si Si Si O Si O O O O O O Si O O Si O O O O O O O O O Si O O Si O O Hf Hf O O O O Hf O Hf O O O O O O O Hf O O O O Hf Hf O O O Hf Hf O O Hf Hf O O O Hf O O O O O O O Hf Hf O Hf O O O O O O O O Hf O Hf O Hf Hf O O Hf O Hf O Hf O Hf Hf O O O Ti Ti O O O Pr O O Pr", "tags": "00010100000110000111010101100011010000111011011010101100001101001110101121222121112211121121222212212221221122112221221111221112121121122122111111111111111", "positions_angstrom": [[4.517, 4.554, 6.259], [3.075, 4.313, 6.953], [4.161, 9.939, 6.277], [7.629, 9.596, 12.785], [8.043, 7.101, 6.342], [4.104, 0.799, 10.342], [4.951, 3.144, 5.603], [3.866, 0.668, 8.757], [1.1, 3.578, 8.62], [8.564, 9.489, 8.708], [5.426, 1.963, 6.62], [9.902, 0.504, 10.453], [9.398, 2.518, 15.591], [9.339, 2.092, 8.348], [1.422, 2.11, 6.512], [8.844, 5.83, 5.746], [1.598, 0.598, 7.093], [6.15, 9.118, 13.2], [3.081, 1.313, 11.51], [7.664, 9.792, 11.168], [9.036, 8.365, 6.404], [3.95, 4.917, 11.277], [6.899, 2.22, 7.186], [0.565, 5.813, 13.043], [2.257, 0.732, 8.571], [5.195, 5.913, 11.232], [9.005, 9.683, 10.239], [7.51, 6.721, 7.84], [4.508, 1.939, 7.974], [8.569, 0.456, 6.451], [8.756, 8.407, 13.076], [9.871, 7.631, 12.149], [5.689, 4.797, 7.366], [3.039, 0.073, 12.555], [2.621, 10.382, 6.057], [6.006, 6.187, 8.139], [9.541, 4.578, 6.461], [8.461, 1.982, 6.966], [4.725, 7.261, 11.982], [5.731, 6.118, 9.735], [0.821, 7.464, 12.942], [9.264, 9.726, 7.241], [3.161, -0.388, 14.078], [3.305, 4.184, 12.614], [1.624, 3.633, 7.067], [1.639, 1.695, 10.93], [0.053, 1.757, 11.238], [5.227, 0.574, 5.805], [6.329, 5.26, 12.235], [0.638, 4.596, 6.202], [6.202, -1.082, 19.015], [5.017, 7.252, 7.418], [9.877, 8.373, 10.723], [5.046, 7.973, 13.409], [9.304, 4.631, 8.095], [4.519, 5.859, 5.268], [5.155, 7.275, 5.791], [0.322, 10.137, 7.285], [9.754, 5.983, 12.018], [7.865, 0.466, 13.636], [6.736, 7.377, 5.407], [1.793, 4.813, 12.704], [4.384, 8.617, 5.37], [4.37, 9.854, 7.916], [9.948, 3.16, 10.585], [3.552, 2.637, 12.297], [5.429, 0.796, 15.839], [8.979, 3.137, 5.945], [1.747, 2.708, 14.709], [10.008, 3.449, 8.98], [2.873, -1.131, 19.394], [4.278, 0.602, 14.765], [2.86, 1.635, 21.571], [1.072, 5.203, 18.882], [8.104, 0.224, 21.086], [2.862, 0.263, 23.046], [1.113, 2.753, 21.269], [4.961, 4.063, 17.233], [-0.638, 1.639, 21.567], [-0.646, 6.717, 19.331], [2.793, 7.965, 17.922], [4.741, 1.308, 17.268], [4.609, 0.225, 21.085], [2.858, 5.523, 23.017], [0.939, 9.136, 17.815], [-0.61, 1.103, 19.404], [6.404, 2.091, 15.64], [1.115, 8.01, 21.257], [4.606, 5.279, 18.87], [7.423, 4.668, 14.802], [6.361, 3.084, 23.09], [6.275, 1.434, 19.411], [2.857, 3.081, 23.092], [-0.636, 6.893, 21.538], [4.609, 4.231, 22.655], [8.109, 2.75, 21.275], [6.41, 4.107, 19.302], [2.867, 8.319, 23.076], [8.114, -1.031, 22.663], [8.086, 5.26, 18.968], [4.609, 2.751, 21.28], [-0.637, 3.084, 23.084], [6.364, 6.89, 21.542], [6.385, 2.753, 17.762], [-0.64, 5.523, 23.009], [4.606, 5.478, 21.063], [2.822, 6.65, 19.477], [7.874, 0.001, 19.048], [4.618, 8.008, 21.26], [1.113, 5.483, 21.059], [9.568, -0.094, 15.648], [2.924, 1.409, 19.391], [6.358, 0.265, 23.047], [-0.635, 8.321, 23.076], [-0.637, 0.264, 23.037], [-0.505, 7.729, 17.592], [2.865, 6.891, 21.539], [6.358, 5.524, 23.018], [4.514, 0.012, 18.938], [8.64, 6.311, 16.948], [4.163, 4.459, 13.986], [4.22, 9.266, 17.259], [8.105, 5.48, 21.06], [6.367, 8.32, 23.081], [5.666, 6.9, 14.497], [2.782, 4.228, 18.759], [6.486, 6.606, 19.211], [1.112, 4.231, 22.648], [8.124, 3.857, 17.43], [6.358, 1.637, 21.572], [8.083, 1.331, 17.554], [0.482, 1.276, 14.649], [8.11, 4.231, 22.65], [1.245, 6.629, 17.394], [-0.652, 4.02, 19.318], [4.616, -1.031, 22.664], [1.117, 0.227, 21.084], [-0.662, 2.535, 17.817], [8.113, 8.008, 21.258], [1.116, -1.031, 22.662], [3.739, 8.588, 14.096], [1.315, 0.264, 18.957], [9.196, 4.643, 15.697], [1.042, 1.512, 17.337], [6.562, -0.379, 15.972], [-0.149, 1.585, 12.826], [5.941, 5.121, 13.987], [8.117, 0.84, 15.422], [0.444, 4.156, 17.07], [-0.041, 5.467, 14.5], [4.345, 6.656, 17.451], [6.27, 7.966, 17.126], [8.538, 8.96, 18.012], [1.759, -0.266, 14.816], [2.853, 3.052, 16.674]]}, "notes_on_the_results": {"known_limit": "Where our DFT code holds a lanthanide's 4f shell in the core, it uses pslibrary's PAW files with an added f projector. That projector was set by agreement with VASP, so a repeat in VASP isn't wholly independent. "}, "run_times": ["melt and quench of 2 cells with the learned potential PET-MAD, 64 runs (155 atoms): 2,982 to 7,378 s each on 4 vCPUs (AMD EPYC, Intel Xeon).", "r²SCAN relaxation in our DFT code, 128 runs (155 atoms): 131 to 1,157 s each on 16 vCPUs (AMD EPYC, Intel Xeon).", "HSE06 single point in our DFT code, 4 runs (155 atoms): 582 to 663 s each on 16 vCPUs (AMD EPYC)."]}